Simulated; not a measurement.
{"formula": "Ba2EuPaO6", "space_group": "P2_1/c", "property": "electric field gradients and quadrupole couplings", "method": {"name": "r²SCAN", "program": "dft", "known_error": "In our tests on 74 crystals, none a known magnet or with a U, 83 quadrupole couplings lay typically 10% from the measured ones, but small ones can be far off, and in four salts with nearly degenerate d orbitals Fe's Mössbauer splittings were mostly 1.6 to 3 times too large."}, "notes": ["The gradients are for atoms at rest. Vzz is the tensor's principal value of largest size. A coupling is the size of eQVzz/h, for the isotope's tabulated quadrupole moment Q (Stone, IAEA, INDC(NDS)-0833, 2021). A site's number counts its element's sites in the structure's order.", "Spin–orbit coupling is left out, which can move the gradients at and beside Eu and Pa. In our tests it moved some heavy elements' by next to nothing, and Bi's in Bi₂Se₃ by over half.", "The gradients are those of the magnetic state, whose order, uneven filling of the orbitals or slight distortion can give a site a gradient or an asymmetry that the structure's symmetry forbids. Where it makes a site's atoms differ, the largest is given. An NQR line leaves out the hyperfine field of that order, which would split it.", "The remaining notes are on the crystal's structure and ground state.", "Few compounds of Pa have been made, so a missing competing phase is likelier than usual.", "r²SCAN puts Eu's filled 4f levels too high, which narrows the gap of a compound of divalent Eu or closes it, and its volume can be 5% too small. It also binds trivalent Eu too weakly, by about 0.6 eV for each Eu atom beyond its usual error, in our test against measurement.", "Beside the open 4f shell of trivalent Ce, Eu or Yb, the gap in r²SCAN usually opens at the 4f levels, and was 4 to 8 times too narrow in our tests on five oxides.", "r²SCAN can choose the wrong magnetic order, or give one to a crystal that really has none."], "caution": "Some of these results are doubtful; see the notes after them.", "structure": {"cell": {"a": 6.251, "b": 6.23, "c": 10.768, "beta": 125.3}, "sites": [["Ba", "4e", 0.257, 0.0228, 0.75], ["Eu", "2a", 0, 0, 0], ["Pa", "2d", 0.5, 0, 0.5], ["O", "4e", 0.1789, 0.0219, 0.2584], ["O", "4e", 0.2715, 0.7154, 0.0401], ["O", "4e", 0.3322, 0.2291, 0.0461]], "relaxed_in": "r²SCAN", "starting_structure": "a guess, made by putting other elements into another crystal's structure, and relaxing or resizing it with learned potentials"}, "values": {"sites": {"Ba": {"Vzz_1e21_V_per_m2": -8.12, "asymmetry": 0.17, "isotope": "137Ba", "quadrupole_coupling_size_MHz": 46.3, "highest_NQR_line_MHz": 23.3}, "Eu": {"Vzz_1e21_V_per_m2": null}, "Pa": {"Vzz_1e21_V_per_m2": null}, "O1": {"Vzz_1e21_V_per_m2": 1.18, "asymmetry": 0.69, "Vzz_axis": "at 82° to its shortest bond (to Pa)", "isotope": "17O", "quadrupole_coupling_size_MHz": 0.731, "highest_NQR_line_MHz": 0.204}, "O2": {"Vzz_1e21_V_per_m2": -1.54, "asymmetry": 0.4, "Vzz_axis": "towards a neighbouring Pa", "isotope": "17O", "quadrupole_coupling_size_MHz": 0.956, "highest_NQR_line_MHz": 0.278}, "O3": {"Vzz_1e21_V_per_m2": -1.08, "asymmetry": 0.93, "Vzz_axis": "towards a neighbouring Eu", "isotope": "17O", "quadrupole_coupling_size_MHz": 0.665, "highest_NQR_line_MHz": 0.178}}}, "ground_state": {"method": "r²SCAN", "program": "dft", "energy_above_hull_meV_per_atom": 0, "magnetic_order": "ferromagnetic", "kind_of_order_is_decided_in_this_method": false}, "notes_on_the_results": {"notes": ["In 10²¹ V/m², Vzz comes out as +4.04 (asymmetry 0.48) at Eu. That isn't given as a value, since the f shell isn't half full, and this calculation can't be relied on for which of its orbitals are filled.", "In 10²¹ V/m², Vzz comes out as +7.77 (asymmetry 0.88) at Pa. That isn't given as a value, since the f shell may be partly filled, and this calculation can't be relied on for which of its orbitals are filled.", "By Löwdin's projections, O1's p orbital along the axis of Vzz holds 1.63 electrons, and the two across it 1.62 each on average; O2's p orbital along the axis of Vzz holds 1.61 electrons, and the two across it 1.63 each on average; O3's p orbital along the axis of Vzz holds 1.61 electrons, and the two across it 1.63 each on average. These counts move charge from anions to cations, so they compare only between sites with like neighbours, and to about 0.03 electron. In our tests an imbalance of under 0.2 electron followed the gradient poorly.", "Where the asymmetry is near 1, Vzz's sign and axis say little.", "The remaining notes are on the crystal's structure and ground state.", "Learned potentials relaxed some other structures of this formula and put them higher, and DFT didn't calculate them, so one may still be lower.", "Its Eu has a moment of about 6 μB, which marks it as trivalent, or nearly so. The real trivalent ion has no moment in its ground state, since its orbital moment, which is left out here, cancels its spin. r²SCAN also puts its one empty majority-spin 4f level at or just above the Fermi level, which closes any real gap or makes it far too narrow.", "The magnetic order is undecided, since the lowest states are too close to rank with confidence.", "The gap depends on the order: in r²SCAN and on the same k-points, another state, with opposed spins and no net moment, has a gap that is 0.08 eV wider."]}, "run_times": {"this_property": ["r²SCAN single point with electric field gradients (20 atoms, 120 k-points, spin-polarised): 3.0 min on 16 vCPUs (Intel Xeon).", "r²SCAN single point (20 atoms, 120 k-points, spin-polarised): 2.9 min on 16 vCPUs (Intel Xeon).", "Together these used 94 vCPU-minutes."]}}